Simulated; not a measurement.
{"formula": "Hf4Fe3Rh", "space_group": "Pmmm", "property": "relaxed structure and formation energy", "method": {"name": "r²SCAN", "program": "our DFT code", "known_error": "On magnetic metals in our tests, it missed measured formation enthalpies by 0.08 eV per atom and volumes by 2% on average. Its competing phases and elements may have used any of our builds. Put on one zero, their energies agreed within 0.13 meV per atom in nine of ten, but about one magnetic run in fifty ended in another state."}, "notes": ["A learned potential took the relaxation's first steps, and DFT finished it. No distortion of lower symmetry was looked for, except any that an order of spins or orbitals brings, so the crystal may be unstable against one.", "The values with spin–orbit coupling rest on a further run, with no atom moved and the spins started along c. All the others leave it out. In our tests on six compounds, our DFT code and VASP differed by 0.01 eV per atom on average in the coupling's effect on the formation energy.", "The hull is built from a list of measured and predicted phases of these elements, in the same method. Most of those were relaxed by a learned potential and then loosely by DFT, which in a few left the potential's cell as it was.", "In our tests the cohesive energies of 22 transition metals missed by 0.4 eV per atom on average, and a compound carries its elements' errors in proportion.", "The states at the Fermi level are averaged over about 0.1 eV.", "A label such as Hf1 counts that element's sites, in the structure's order.", "The formation energy is relative to hcp Hf, ferromagnetic bcc Fe and fcc Rh.", "Our list of phases has no other structure of this formula, so none was compared.", "r²SCAN puts the magnetic metals Cr, Fe and Co too low in energy beside many of their compounds, so one that has been made can seem unstable, most of all where that element is among its competing phases. In our tests, the formation energies of CoSb, Co₂P, Zr₂Co, HfCo₂, FeGe, FeSi and Cr₃Si lay about 0.1 to 0.2 eV per atom above measured ones, but those of Pt's alloys with Cr or Fe (CrPt₃, FePt, FePt₃ and Fe₃Pt) lay about as far below.", "r²SCAN can give a metal moments that are too large, or that the real one lacks, and can choose the wrong order."], "caution": "Some of these results are doubtful; see the notes after them.", "values": {"formation_energy_eV_per_atom": -0.339, "energy_above_hull_meV_per_atom": 45, "cohesive_energy_eV_per_atom": 5.95, "band_gap_eV": 0.0, "states_at_fermi_level_per_eV_per_atom": 0.43, "unenhanced_sommerfeld_coefficient_mJ_per_K2_per_mol_of_atoms": 1.01, "density_g_per_cm3": 12.77, "volume_Å3_per_atom": 16.0, "magnetic_order": "antiferromagnetic", "kind_of_order_is_decided_in_this_method": true, "net_moment_μB_per_formula_unit": 0.0, "formation_energy_with_spin_orbit_eV_per_atom": -0.35, "band_gap_with_spin_orbit_eV": 0.0, "states_at_fermi_level_with_spin_orbit_per_eV_per_atom": 0.41, "dimensions_of_bonding": 3, "is_polar": false, "nearest_neighbours_Å": {"Hf–Fe": 2.69, "Hf–Rh": 2.75}, "neighbours": {"Hf1": "8 Fe at 2.75 Å and 6 Hf (4 at 3.11 and 2 at 3.20 Å)", "Hf2": "4 Fe at 2.74 Å, 4 Rh at 2.75 Å and 6 Hf (2 at 3.20 and 4 at 3.22 Å)", "Hf3": "6 Fe (2 at 2.69 and 4 at 2.75 Å), 2 Rh at 2.81 Å and 6 Hf (2 at 3.11, 2 at 3.20 and 2 at 3.22 Å)", "Fe1": "8 Hf (4 at 2.69 and 4 at 2.75 Å) and 6 Fe (4 at 3.17 and 2 at 3.20 Å)", "Fe2": "8 Hf (2 at 2.74 and 6 at 2.75 Å), 2 Rh at 3.16 Å and 4 Fe (2 at 3.17 and 2 at 3.20 Å)", "Rh": "8 Hf (4 at 2.75 and 4 at 2.81 Å), 4 Fe at 3.16 Å and 2 Rh at 3.20 Å"}, "lowest_mixture_of_other_formulas": [{"formula": "HfFe2", "space_group": "Fd-3m", "share_of_atoms": 0.562, "formation_energy_eV_per_atom": -0.256, "structure_is_from": "the Materials Project"}, {"formula": "Hf2Rh", "space_group": "Fd-3m", "share_of_atoms": 0.375, "formation_energy_eV_per_atom": -0.639, "structure_is_from": "the Materials Project"}, {"formula": "Hf", "share_of_atoms": 0.062}], "energy_above_that_mixture_meV_per_atom": 45}, "structure": {"cell": {"a": 3.2, "b": 4.479, "c": 8.93}, "sites": [["Hf", "1a", 0, 0, 0], ["Hf", "1c", 0, 0, 0.5], ["Hf", "2r", 0, 0.5, 0.2416], ["Fe", "1f", 0.5, 0.5, 0], ["Fe", "2s", 0.5, 0, 0.251], ["Rh", "1h", 0.5, 0.5, 0.5]], "relaxed_in": "r²SCAN", "before_relaxation": {"source": "a calculated one from the Alexandria database", "space_group": "Pmmm", "cell": {"a": 3.19, "b": 4.492, "c": 8.932}, "sites": [["Hf", "1a", 0, 0, 0], ["Hf", "1c", 0, 0, 0.5], ["Hf", "2r", 0, 0.5, 0.2407], ["Fe", "1f", 0.5, 0.5, 0], ["Fe", "2s", 0.5, 0, 0.2502], ["Rh", "1h", 0.5, 0.5, 0.5]]}}, "notes_on_the_results": {"notes": ["In its magnetic order, a distortion strains the crystal by up to 0.9%, which is averaged out in the structure that is given."]}, "run_times": {"relaxation_and_ground_state": ["The learned potential PET-OMat, first guess at the structure, which DFT may not use (8 atoms): 7 s on 4 vCPUs (AMD EPYC).", "Our DFT code, r²SCAN single point, 10 runs (8 atoms): from 17 s (72 k-points, spin-polarised) to 69 s (252 k-points, spin-polarised, light settings) on 4 vCPUs (Intel Xeon), summing to 7.6 min.", "Our DFT code, r²SCAN single point, 20 runs (spin-polarised): from 10 s (16 atoms, 120 k-points, light settings) to 3.7 min (16 atoms, 352 k-points) on 16 vCPUs, summing to 12 min.", "Our DFT code, r²SCAN relaxation, 7 runs (spin-polarised): from 14 s (8 atoms, 288 k-points, 5 steps) to 80 s (16 atoms, 352 k-points, 4 steps) on 16 vCPUs, summing to 6.0 min.", "Our DFT code, r²SCAN single point, 4 runs (8 atoms, spin-polarised, light settings): from 1.8 min (216 k-points) to 2.5 min (240 k-points) on 4 vCPUs (Intel Xeon), summing to 8.2 min.", "Our DFT code, r²SCAN single point with band energies (16 atoms, 352 k-points, bands at 252 k-points, spin-polarised): 3.7 min on 16 vCPUs (Intel Xeon).", "Our DFT code, r²SCAN single point with density of states (16 atoms, 108 k-points, 864-point k-mesh for the density of states, spin-polarised): 65 s on 16 vCPUs (AMD EPYC).", "Our DFT code, r²SCAN+SOC single point with density of states (16 atoms, 108 k-points, 864-point k-mesh for the density of states): 8.2 min on 16 vCPUs (Intel Xeon).", "Together these used 9.2 vCPU-hours."]}}